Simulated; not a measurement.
{"material": "amorphous Sb₁₄Te₈₆", "family": "selector and phase-change alloys", "design": {"base": "Te", "second": "Sb", "second_percent": 14, "third": null, "third_percent": 0, "fourth": null, "fourth_percent": 0}, "nominal_atomic_percent": {"Sb": 14.0, "Te": 86.0}, "method": "One cell of this glass, which learned potentials quenched from the melt and DFT then relaxed. One cell's values scatter about the glass's. The melts were cooled under a load, which was chosen to bring six trial glasses near their measured densities. So fast a quench leaves more disorder than a real glass has, and the composition may really crystallise or unmix. VASP then calculated the cells in r²SCAN+rVV10 at one k-point, without spin. A cell counts as relaxed if no force is over 0.15 eV/Å. A learned potential proposes how the ions follow a strain or a field, and directions in which it slides are pinned. That can leave one cell's modulus a fifth too high. The moduli are Voigt's averages, an upper bound. Neighbours are counted within 0.4 Å of the sum of their covalent radii but not across four-membered rings, and their means are over the atoms. The mean bond length averages each kind of bond's median. The formation energy is from the elements' crystals and molecules, whose runs had their own cutoff and k-meshes, with no correction. The electrons' responses are plain r²SCAN's. The spectrum is of independent electrons on a finer mesh, with the empty bands raised by HSE06's shift. Tauc's line is fitted where α is 100,000 to 400,000 per cm. The index is at 1550 nm, from that spectrum alone. The index leaves out the defects' absorption, below the Tauc gap or under 0.25 eV in r²SCAN. A nearly gapless cell's index can be a fifth from the others'.", "check_against_measurements": {"summary": "Against measurements on chalcogenide films and glasses, this method's mean error, and its root-mean-square error in a change, were: density 3% low and 4% (32 cases, and 1 with no value); Young's modulus 14% low and 20% (32 cases); index 7% high and 11% (18 cases); dielectric constant κ 4% high and 24% (8 cases, and 2 with no value); Tauc gap 22% low and 29% (27 cases). Over amorphous materials of all sorts, they were 1% high and 2% for 50 bond lengths, and 1% high and 13% for 53 coordination numbers. Between like materials the Tauc gap did no better than predicting no change. There were too few cases to judge dielectric constant κ. No formation energy or thermal conductivity was compared.", "properties": {"density": {"bar": "met", "least_change_taken_as_resolved": "10%"}, "Young's modulus": {"bar": "missed, with an error in a change of 20%, against a bar of 13% and 44% for predicting no change", "least_change_taken_as_resolved": "22%"}, "refractive index": {"bar": "missed, with an error in a change of 11%, against a bar of 3.5% and 22% for predicting no change", "least_change_taken_as_resolved": "13%"}, "mean bond length": {"bar": "missed, with an error in a change of 2.7% among films, against a bar of 2% and 22% for predicting no change", "least_change_taken_as_resolved": "4%"}, "mean coordination number": {"bar": "missed, with an error in a change of 13% (15% among films), against a bar of 10% and 69% for predicting no change", "least_change_taken_as_resolved": "17%"}}, "failed": {"Tauc gap, between like materials": "an error in a change of 29%, against a bar of 9% and 24% for predicting no change"}}, "atoms_in_the_cell": {"Sb": 14, "Te": 86}, "density_g_per_cm3": 5.806, "youngs_modulus_gpa": 17.676, "mean_coordination": 2.48, "mean_bond_length_angstrom": 2.904, "formation_energy_ev_per_atom": 0.09, "bulk_modulus_gpa": 15.934, "shear_modulus_gpa": 6.72, "failures": [], "structure_from_the_learned_potential": {"cubic_cell_side_angstrom": 15.061, "positions_angstrom": {"Sb": [[0.091, 2.194, 3.921], [5.561, 7.68, 8.63], [14.399, 4.485, 14.696], [2.069, 6.291, 7.832], [5.359, 12.404, 0.668], [14.1, 7.082, 3.638], [6.859, 14.21, 11.639], [7.888, 7.443, 3.489], [13.25, 0.476, 2.446], [6.005, 2.185, 13.995], [1.747, 15.059, 7.009], [9.463, 7.238, 11.285], [3.959, 8.231, 1.337], [12.279, 8.036, 14.978]], "Te": [[9.386, 7.822, 14.134], [10.184, 2.184, 11.724], [14.232, 11.94, 8.208], [6.85, 10.23, 9.085], [0.541, 10.657, 11.939], [10.928, 4.191, 9.919], [4.876, 9.189, 5.913], [10.204, 2.122, 0.654], [13.405, 13.649, 4.992], [1.613, 5.802, 3.267], [13.318, 11.456, 2.247], [5.128, 4.525, 2.011], [8.991, 11.556, 14.318], [8.245, 4.049, 12.735], [1.92, 4.009, 5.98], [4.907, 6.992, 3.824], [10.489, 13.983, 2.197], [1.543, 8.384, 6.093], [7.777, 4.313, 9.033], [10.972, 9.593, 2.09], [10.848, 2.769, 3.423], [8.764, 14.76, 8.65], [11.058, 14.028, 7.298], [3.086, 9.602, 13.116], [13.876, 3.354, 9.207], [0.254, 13.704, 1.733], [4.353, 2.06, 4.316], [11.194, 5.539, 6.558], [13.99, 14.355, 11.546], [14.107, 0.807, 6.579], [10.534, 10.009, 8.349], [12.744, 5.839, 12.618], [2.122, 0.2, 3.615], [7.96, 0.07, 14.045], [3.332, 11.943, 8.21], [5.92, 0.595, 2.532], [12.323, 0.731, 9.951], [12.871, 11.748, 11.1], [8.057, 2.005, 6.626], [1.587, 13.725, 9.575], [7.731, 5.261, 5.261], [2.495, 10.366, 2.747], [4.177, 4.515, 10.904], [6.297, 9.649, 0.78], [12.752, 9.964, 6.725], [2.517, 11.787, 15.042], [11.073, 13.349, 14.142], [0.81, 12.317, 5.846], [9.125, 12.824, 10.741], [8.392, 6.879, 8.105], [7.583, 9.421, 11.636], [1.383, 3.448, 1.62], [1.193, 6.776, 14.548], [3.43, 4.368, 13.749], [0.203, 6.565, 11.604], [4.421, 12.307, 3.363], [15.039, 8.867, 0.912], [12.5, 5.715, 1.669], [4.152, 0.292, 0.333], [3.0, 13.752, 12.856], [6.027, 6.833, 11.504], [7.566, 13.137, 4.981], [5.507, 1.864, 11.16], [9.071, 0.468, 4.225], [13.742, 4.979, 5.585], [0.843, 0.937, 14.48], [9.859, 4.873, 14.81], [8.238, 12.199, 2.041], [14.427, 6.212, 8.815], [1.665, 2.617, 8.531], [10.853, 2.728, 6.522], [5.161, 12.05, 12.302], [5.112, 4.497, 8.02], [10.913, 7.905, 4.317], [5.727, 13.485, 8.336], [13.129, 11.45, 14.407], [11.81, 8.659, 10.505], [7.758, 3.9, 2.865], [12.992, 1.518, 14.795], [0.983, 9.659, 9.312], [9.949, 11.932, 5.741], [1.001, 2.993, 12.579], [5.097, 1.007, 7.619], [3.044, 8.03, 10.444], [7.691, 9.377, 5.496], [5.715, 6.048, 14.751]]}}, "structure_relaxed_by_dft": {"cubic_cell_side_angstrom": 15.363, "positions_angstrom": {"Sb": [[0.211, 2.277, 4.037], [5.394, 7.857, 8.989], [14.795, 4.636, 15.064], [2.026, 6.371, 8.364], [5.302, 12.706, 0.871], [14.393, 7.263, 3.543], [6.814, 14.48, 11.666], [8.16, 7.735, 3.709], [13.608, 0.554, 2.655], [6.215, 2.331, 14.073], [1.702, 15.209, 7.235], [10.581, 7.078, 11.677], [3.982, 8.463, 1.419], [12.504, 8.135, 15.32]], "Te": [[9.681, 7.919, 14.212], [10.496, 2.098, 11.753], [14.696, 11.99, 8.59], [6.409, 10.416, 9.653], [0.622, 10.823, 12.347], [11.138, 3.994, 9.781], [4.517, 9.17, 6.097], [10.491, 2.113, 0.525], [13.67, 13.795, 5.319], [1.522, 5.874, 3.368], [13.584, 11.876, 2.19], [5.464, 4.973, 1.817], [9.072, 11.968, 14.489], [8.625, 3.989, 12.814], [2.277, 3.941, 6.793], [4.99, 7.261, 3.861], [10.3, 14.452, 2.13], [1.687, 8.322, 6.386], [7.905, 4.44, 9.121], [11.197, 9.801, 2.015], [10.89, 2.724, 3.649], [9.042, 14.965, 8.879], [11.259, 14.098, 7.355], [3.162, 9.788, 13.353], [14.01, 3.221, 9.449], [0.182, 14.01, 1.892], [4.483, 2.144, 4.103], [11.534, 5.678, 6.659], [14.428, 14.67, 11.735], [14.379, 0.85, 6.544], [10.875, 10.086, 8.834], [12.872, 5.533, 12.789], [2.29, 0.305, 3.812], [7.77, 15.302, 14.228], [3.578, 12.678, 8.071], [6.139, 0.832, 2.336], [12.703, 0.549, 10.036], [13.272, 12.0, 11.435], [8.119, 2.285, 7.172], [1.611, 13.936, 9.832], [7.879, 5.496, 5.361], [2.424, 10.546, 2.681], [4.261, 4.568, 11.048], [6.245, 10.0, 0.671], [12.96, 10.199, 7.063], [2.547, 12.138, 15.29], [11.285, 13.617, 14.442], [0.785, 12.548, 6.067], [9.034, 12.907, 10.966], [8.083, 7.377, 7.736], [8.142, 9.316, 11.591], [1.432, 3.628, 1.64], [1.157, 7.006, 14.835], [3.536, 4.691, 13.823], [15.342, 6.652, 11.873], [4.385, 12.393, 3.527], [15.273, 9.099, 0.882], [12.734, 5.829, 1.706], [4.121, 0.526, 0.225], [3.12, 14.05, 13.165], [6.604, 6.834, 11.449], [7.696, 13.162, 5.021], [5.472, 1.934, 11.334], [9.147, 0.382, 4.364], [14.109, 5.276, 5.628], [1.069, 1.011, 14.841], [10.029, 4.761, 15.11], [8.352, 12.401, 2.033], [14.629, 6.146, 9.101], [1.684, 2.369, 8.968], [11.042, 2.954, 6.52], [5.093, 12.305, 12.257], [5.18, 4.483, 7.996], [11.066, 8.22, 4.286], [6.145, 14.066, 8.257], [13.326, 11.724, 14.693], [12.523, 8.976, 10.817], [8.003, 4.168, 2.794], [13.314, 1.652, 0.0], [1.202, 9.835, 9.737], [10.041, 11.974, 5.989], [1.002, 3.065, 12.95], [5.353, 1.398, 7.804], [2.942, 7.913, 11.093], [7.592, 9.546, 5.869], [5.864, 6.283, 14.684]]}}, "run_times": ["melt and quench on a learned NEP in LAMMPS, and an anneal on PET-MAD-S 1.6, 6 runs (100 atoms): 999 to 1,417 s each on 4 vCPUs (AMD EPYC).", "r²SCAN+rVV10 relaxation in VASP, 4 runs (100 atoms): 1,960 to 2,977 s each on 16 vCPUs (AMD EPYC, Intel Xeon).", "a step, with no result, 3 runs: 91 to 105 s each on 16 vCPUs (AMD EPYC, Intel Xeon).", "r²SCAN+rVV10 elastic constants in VASP, 4 runs (100 atoms): 1,040 to 1,883 s each on 16 vCPUs (AMD EPYC, Intel Xeon).", "HSE06 levels in VASP, 3 runs (100 atoms): 218 to 288 s each on 16 vCPUs (AMD EPYC, Intel Xeon).", "r²SCAN optical spectrum in VASP, 3 runs (100 atoms): 602 to 890 s each on 16 vCPUs (AMD EPYC, Intel Xeon)."]}